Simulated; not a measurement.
{"formula": "Cu2P2O7", "space_group": "C2/m", "property": "magnetic ground state among collinear orders", "method": {"name": "r²SCAN", "program": "dft", "known_error": "On insulators without a U in our tests, it told rightly whether a magnet has a net moment or is an antiferromagnet in 124 of 135, missed measured ordered moments by 0.4 μB on average, and gave an order to 9 of 22 that really have none."}, "notes": ["The moments are spins alone, and a site's is that within a sphere whose radius is about 0.4 of its atom's shortest bond.", "A label such as O3 counts that element's sites, in the structure's order."], "caution": "Some of these results are doubtful; see the notes after them.", "structure": {"cell": {"a": 6.945, "b": 8.122, "c": 4.576, "beta": 110.07}, "sites": [["Cu", "4g", 0, 0.3118, 0], ["P", "4i", 0.199, 0, 0.4086], ["O", "2c", 0, 0, 0.5], ["O", "4i", 0.3786, 0, 0.7223], ["O", "8j", 0.2019, 0.155, 0.2274]], "relaxed_in": "r²SCAN", "starting_structure": "a calculated one from the Materials Project"}, "values": {"magnetic_order": "antiferromagnetic", "kind_of_order_is_decided_in_this_method": true, "net_moment_μB_per_formula_unit": 0.0, "site_moments_μB": {"Cu": [0.71, -0.71], "O3": [0.04, -0.04]}, "list_of_orders": [{"order": "the ground state's order (spins opposed in all of the Cu–Cu pairs at 3.04 Å, none at 3.61 Å and none at 4.58 Å)", "energy_meV_per_magnetic_atom": -20}, {"order": "spins opposed in all of the Cu–Cu pairs at 3.04 Å, all at 3.61 Å and all at 4.58 Å", "energy_meV_per_magnetic_atom": -19.9}, {"order": "spins opposed in all of the Cu–Cu pairs at 3.04 Å, none at 3.61 Å and all at 4.58 Å", "energy_meV_per_magnetic_atom": -11.1}, {"order": "spins opposed in all of the Cu–Cu pairs at 3.04 Å, all at 3.61 Å and none at 4.58 Å", "energy_meV_per_magnetic_atom": -10.5}, {"order": "parallel spins", "energy_meV_per_magnetic_atom": 0}]}, "ground_state": {"method": "r²SCAN", "program": "dft", "energy_above_hull_meV_per_atom": 0}, "notes_on_the_results": {"notes": ["By their coarse meshes of k-points, the list's energies can be several meV off.", "Spins are opposed in all of the Cu–Cu pairs at 3.06 Å and in none at 3.61 Å. The spins form alternating (011) layers, 1.9 Å apart.", "This is the lowest state found from 13 collinear starts. The list's distances and energies, per Cu, are from rougher runs with fewer k-points, on the structure relaxed from parallel spins. With the two compared states relaxed and with the full k-points, this state lies 21 meV per Cu below parallel spins. The list leaves out further states, from −10.3 up.", "Without a U, the gap in r²SCAN of a compound with moments on an open d shell can be several times too narrow."]}}